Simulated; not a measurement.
{"formula": "Tl2PdCl4", "space_group": "P4/mmm", "property": "infrared spectrum", "method": {"name": "r²SCAN+rVV10, from the harmonic vibrations at Γ and the Born charges, with the response to a field in r²SCAN", "program": "dft", "known_error": "In our tests of r²SCAN on 200 measured infrared and Raman lines of 41 crystals, half of the frequencies were within 1.6% and nine in ten within 7%, soft ones worst, but no intensity was compared with a measurement."}, "notes": ["Only a few kinds of bond are examined in naming a mode's motion, so it may also stretch others.", "The lines are at their harmonic, transverse frequencies. Stability away from Γ wasn't calculated. Intensities are areas, averaged over directions and for a mole of the formula as it's written. A relative one has the largest as 100, and is null where symmetry forbids the line. Brackets give the direction of the field that is absorbed. Only the main shares of the kinetic energy are given.", "The values leave out spin–orbit coupling."], "caution": "The crystal's structure or ground state is in some doubt; see the notes after the results.", "structure": {"cell": {"a": 7.081, "c": 4.136}, "sites": [["Tl", "2e", 0, 0.5, 0.5], ["Pd", "1a", 0, 0, 0], ["Cl", "4j", 0.2312, 0.2312, 0]], "relaxed_in": "r²SCAN+rVV10", "starting_structure": "a measured one from the Crystallography Open Database"}, "values": {"infrared_active_lines": 6, "strongest_line_cm-1": 317, "its_intensity_km_per_mol": 183, "total_intensity_km_per_mol": 594, "highest_polar_longitudinal_frequency_cm-1": 326, "lines": [{"frequency_cm-1": 39, "symmetry": "B2u", "relative_intensity": null, "raman_active": false, "kinetic_energy": "Tl 100%"}, {"frequency_cm-1": 51, "symmetry": "Eu (⊥ c)", "relative_intensity": 1, "raman_active": false, "kinetic_energy": "Tl 89%"}, {"frequency_cm-1": 58, "symmetry": "A2u (∥ c)", "relative_intensity": 55, "raman_active": false, "kinetic_energy": "Pd 39%, Tl 37%, Cl 24%", "motion": "shifts PdCl₄ groups"}, {"frequency_cm-1": 59, "symmetry": "Eu (⊥ c)", "relative_intensity": 71, "raman_active": false, "kinetic_energy": "Tl 48%, Cl 27%, Pd 26%"}, {"frequency_cm-1": 95, "symmetry": "Eg", "relative_intensity": null, "raman_active": true, "kinetic_energy": "Cl 100%", "motion": "turns PdCl₄ groups"}, {"frequency_cm-1": 112, "symmetry": "A2g", "relative_intensity": null, "raman_active": false, "kinetic_energy": "Cl 100%", "motion": "turns PdCl₄ groups"}, {"frequency_cm-1": 114, "symmetry": "B1u", "relative_intensity": null, "raman_active": false, "kinetic_energy": "Cl 100%", "motion": "bends PdCl₄ groups"}, {"frequency_cm-1": 148, "symmetry": "A2u (∥ c)", "relative_intensity": 48, "raman_active": false, "kinetic_energy": "Cl 54%, Pd 45%", "motion": "bends PdCl₄ groups"}, {"frequency_cm-1": 175, "symmetry": "Eu (⊥ c)", "relative_intensity": 51, "raman_active": false, "kinetic_energy": "Cl 92%", "motion": "bends PdCl₄ groups"}, {"frequency_cm-1": 206, "symmetry": "B1g", "relative_intensity": null, "raman_active": true, "kinetic_energy": "Cl 100%", "motion": "bends PdCl₄ groups"}, {"frequency_cm-1": 264, "symmetry": "B2g", "relative_intensity": null, "raman_active": true, "kinetic_energy": "Cl 100%", "motion": "stretches Pd–Cl antisymmetrically"}, {"frequency_cm-1": 297, "symmetry": "A1g", "relative_intensity": null, "raman_active": true, "kinetic_energy": "Cl 100%", "motion": "stretches Pd–Cl symmetrically"}, {"frequency_cm-1": 317, "symmetry": "Eu (⊥ c)", "relative_intensity": 100, "raman_active": false, "kinetic_energy": "Cl 55%, Pd 45%", "motion": "stretches Pd–Cl antisymmetrically"}]}, "ground_state": {"method": "r²SCAN+rVV10", "program": "dft", "energy_above_hull_meV_per_atom": 11, "magnetic_order": "none"}, "notes_on_the_results": {"notes": ["By symmetry, the optical modes are A1g + B1g + B2g + Eg, seen in Raman spectra alone; 2A2u + 4Eu, seen in infrared spectra alone; and A2g + B1u + B2u, seen in neither.", "The Born charges, as means over directions and each element's atoms, are 1.91 for Tl, 0.84 for Pd and −1.17 for Cl. A line's dipole needn't follow from the mean Born charges, since their principal values run from 1.05 to 2.44 for Tl and from 0.01 to 1.26 for Pd.", "The remaining notes are on the crystal's structure and ground state.", "Its volume ends 6% smaller than in the measured structure from which it began, which is beyond the usual error.", "In our tests on compounds of Rh, Ir, Pd, Pt or Au with oxygen or a halogen, so narrow a gap in r²SCAN+rVV10 was typically 45 to 65% narrower than HSE06's, which may itself be too wide."]}, "run_times": {"this_property": ["r²SCAN+rVV10 finite-difference Γ-point phonons with their ground state (7 atoms, 72 k-points): 19 s on 16 vCPUs (AMD EPYC).", "r²SCAN DFPT permittivity and Born charges with their ground state (7 atoms, 72 k-points, further k-points of its own for the field's response): 21 s on 4 vCPUs (AMD EPYC).", "Together these used 6.5 vCPU-minutes."]}}